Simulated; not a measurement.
{"formula": "Sr3As2", "space_group": "Pnma", "property": "Seebeck coefficient against doping and temperature", "of": {"carriers": "holes"}, "method": {"name": "Boltzmann equation at a constant relaxation time, on r²SCAN's bands with spin–orbit coupling and without rVV10", "program": "The DFT code and BoltzTraP2 26.3.1", "known_error": "In our only tests with gaps over 1 eV in r²SCAN, on three oxides and TiCoSb, whose gaps reach 2.2 eV, it fell short of all 14 measured coefficients, typically by a third. Our checks add no k-points between the lines that a note describes, so a value can occasionally be off by several times what they show, above all where many bands cross near an edge, as in a supercell."}, "notes": ["Each mass is that of one parabolic band with as many holes and the same conductivity or Seebeck coefficient.", "The values without an axis are for grains of all orientations side by side.", "While one sign of carrier conducts, the coefficient depends on how the relaxation time changes with energy, and not on its length. The second set of values has scattering in proportion to the density of states, which in doped crystals missed measurements by more, nearly always falling short, and sometimes had the wrong sign.", "Doping only moves the Fermi level in the static crystal's bands, which is crude at 10²¹ per cm³. Phonon drag and polarons are left out, and whether the crystal can be so doped or so heated isn't calculated.", "The remaining notes are on the crystal's structure and ground state.", "The gap in r²SCAN+rVV10 is typically 20 to 30% too narrow, by our tests."], "caution": "Some of these results are doubtful; see the notes after them.", "structure": {"cell": {"a": 8.126, "b": 4.536, "c": 17.212}, "sites": [["Sr", "4c", 0.0178, 0.25, 0.106], ["Sr", "4c", 0.1425, 0.25, 0.7172], ["Sr", "4c", 0.369, 0.25, 0.9363], ["As", "4c", 0.1537, 0.25, 0.3007], ["As", "4c", 0.2681, 0.25, 0.5448]], "relaxed_in": "r²SCAN+rVV10", "starting_structure": "a guess, made by putting other elements into another crystal's structure, and relaxing or resizing it with learned potentials"}, "values": {"net_doping_per_cm3": [1e+18, 1e+19, 1e+20, 1e+21], "seebeck_coefficient_microvolt_per_K": {"300 K": [497, 304, 147, 52], "600 K": [627, 430, 244, 96], "900 K": [679, 501, 307, 136]}, "seebeck_coefficient_with_scattering_by_density_of_states_microvolt_per_K": {"300 K": [415, 222, 65, -3], "600 K": [528, 331, 147, 17], "900 K": [524, 403, 211, 49]}, "seebeck_coefficient_by_axis_microvolt_per_K": {"a": {"300 K": [510, 317, 152, 34], "600 K": [621, 424, 234, 65], "900 K": [651, 478, 283, 100]}, "b": {"300 K": [500, 309, 160, 64], "600 K": [647, 450, 265, 114], "900 K": [701, 521, 328, 153]}, "c": {"300 K": [472, 277, 106, null], "600 K": [null, null, null, null], "900 K": [null, null, null, null]}}, "conductivity_over_relaxation_time_1e18_per_ohm_m_s": {"300 K": [0.025, 0.25, 2.1, 13], "600 K": [0.018, 0.18, 1.6, 11], "900 K": [0.013, 0.12, 1.2, 8.9]}, "conductivity_over_relaxation_time_by_axis_1e18_per_ohm_m_s": {"a": {"300 K": [0.023, 0.22, 2.1, 12], "600 K": [0.017, 0.17, 1.6, 9.4], "900 K": [0.011, 0.11, 1.0, 6.9]}, "b": {"300 K": [0.035, 0.34, 3.0, 24], "600 K": [0.027, 0.27, 2.6, 21], "900 K": [0.022, 0.21, 2.1, 17]}, "c": {"300 K": [0.018, 0.17, 1.2, null], "600 K": [null, null, null, null], "900 K": [null, null, null, null]}}, "undoped_seebeck_coefficient_microvolt_per_K": {"600 K": -362, "900 K": -199}, "undoped_seebeck_coefficient_with_scattering_by_density_of_states_microvolt_per_K": {"600 K": -900, "900 K": -551}, "undoped_seebeck_coefficient_by_axis_microvolt_per_K": {"a": {"600 K": -435, "900 K": -326}, "b": {"600 K": -332, "900 K": -136}, "c": {"600 K": null, "900 K": null}}, "undoped_conductivity_over_relaxation_time_1e18_per_ohm_m_s": {"600 K": 2.7e-05, "900 K": 0.0027}, "undoped_conductivity_over_relaxation_time_by_axis_1e18_per_ohm_m_s": {"a": {"600 K": 2.8e-05, "900 K": 0.0028}, "b": {"600 K": 4.1e-05, "900 K": 0.0043}, "c": {"600 K": 1.4e-05, "900 K": null}}, "undoped_carriers_of_each_sign_per_cm3": {"600 K": 530000000000000.0, "900 K": 8.3e+16}, "fermi_level_below_the_valence_band_top_eV": {"300 K": [-0.08, -0.02, 0.06, 0.21], "600 K": [-0.24, -0.12, 0.01, 0.18], "900 K": [-0.44, -0.26, -0.08, 0.14]}, "conductivity_mass_in_electron_masses": {"300 K": [1.1, 1.1, 1.3, 2.1], "600 K": [1.6, 1.6, 1.7, 2.5], "900 K": [2.3, 2.3, 2.4, 3.2]}, "seebeck_mass_in_electron_masses": {"300 K": [1.0, 1.1, 1.3, 1.8], "600 K": [1.4, 1.4, 1.5, 1.7], "900 K": [1.6, 1.6, 1.7, 1.8]}, "highest_power_factor_over_relaxation_time_1e10_W_per_m_K2_s": {"300 K": 5.2, "600 K": 12, "900 K": 17}, "doping_at_that_power_factor_per_cm3": {"300 K": 3e+20, "600 K": 4e+20, "900 K": 6e+20}, "seebeck_coefficient_at_that_power_factor_microvolt_per_K": {"300 K": 99, "600 K": 150, "900 K": 170}, "with_a_coefficient_of_at_least_100_microvolt_per_K": {"highest_power_factor_over_relaxation_time_1e10_W_per_m_K2_s": {"300 K": 5.2}, "doping_at_that_power_factor_per_cm3": {"300 K": 3e+20}, "seebeck_coefficient_at_that_power_factor_microvolt_per_K": {"300 K": 100}}, "gap_of_these_bands_eV": 1.2}, "ground_state": {"method": "r²SCAN+rVV10", "program": "dft", "energy_above_hull_meV_per_atom": 0, "magnetic_order": "none"}, "notes_on_the_results": {"notes": ["The undoped crystal's own electrons and holes change the coefficient by 10 μV/K or more up to 10¹⁸ per cm³ at 900 K, and the second set's often at heavier doping and lower temperature too. Those values hang on the gap, and on giving electrons and holes the same relaxation time. r²SCAN usually makes a gap too narrow.", "The bands have a gap of 1.20 eV, against a gap of 1.24 eV without spin–orbit coupling.", "The sums count the calculated bands' states within 1.2 eV of the band edges, with BoltzTraP2's limit on the Fermi function's argument (fd._FD_XMAX) set to 60. For the second set, our script finds the mean squared velocity at each energy in bins of 0.005 meV, on up to eight randomly shifted k-meshes.", "BoltzTraP2 interpolated the bands from 189 k-points that symmetry leaves distinct, and misses further points near the edges by about 3 meV. The crystal's lattice planes lie up to 17.2 Å apart, so each k-point near a band edge was put on a line of 16 across the zone, at right angles to those planes. As a check, the sums were repeated with lines of half as many, and with a Fourier series that is smoother from one line to the next, each time with other random shifts. That changes the given tables of Seebeck coefficients and conductivities by 5% or less, with a coefficient's size taken as at least 86 μV/K and at most 500. Any that it changes by over 5%, or doesn't give, is null, as is an axis's coefficient wherever its conductivity is. So is any mass or power factor that rests on one, or itself changes by over 10%, or whose best doping isn't settled.", "The undoped values hang on the gap, and the coefficient above all on the assumption that electrons and holes have the same relaxation time. At 600 and 900 K they hold only for a perfect crystal, since a real one's defects can outnumber so few carriers. At 300 K so few carriers cross the gap that they aren't given.", "The highest power factor is sought among the dopings of 10¹⁷ to 10²¹ per cm³ that give the coefficient the carriers' own sign, and leave the Fermi level within 0.5 eV of the gap. At 300 K its coefficient is under 100 μV/K in size, so the carriers' own conduction of heat would leave a poor thermoelectric."]}, "run_times": {"this_property": ["r²SCAN single point, 2 runs (20 atoms): 15 s (16 k-points) and 33 s (64 k-points) on 4 vCPUs (AMD EPYC).", "r²SCAN single point with band energies (20 atoms, 16 k-points, bands at 45 k-points): 21 s on 16 vCPUs (AMD EPYC).", "r²SCAN single point with band energies (20 atoms, 16 k-points, bands at 4 k-points): 16 s on 4 vCPUs (AMD EPYC).", "r²SCAN+SOC single point with band energies, 3 runs (20 atoms, 16 k-points): from 29 s (bands at 9 k-points) to 66 s (bands at 45 k-points) on 16 vCPUs (Intel Xeon), summing to 2.5 min.", "r²SCAN+SOC single point with band energies (20 atoms, 16 k-points, bands at 151 k-points): 9.3 min on 16 vCPUs (Intel Xeon).", "BoltzTraP2, band interpolation and Boltzmann transport, 3 runs (20 atoms, 24 bands): from 16 s (104 irreducible k-points) to 23 s (189 irreducible k-points) on 4 vCPUs (AMD EPYC), summing to 58 s.", "Together these used 3.4 vCPU-hours."]}}